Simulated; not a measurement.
{"formula": "Na2Mn2VSe4", "space_group": "C2/m", "property": "refractive index and optical absorption", "method": {"name": "r²SCAN by independent particles, moved to HSE06's gap, without excitons, local fields, phonons or spin–orbit coupling", "program": "dft", "known_error": "We have no test on magnets, and in our tests on 54 other crystals with direct gaps over 1.2 eV, it missed the refractive index measured below the gap by 3% on average."}, "notes": ["In a magnet one shift for all transitions is crude, and those within an ion's own shell, which colour many such crystals, are missing.", "HSE06 can open a false gap in a magnetic chalcogenide, pnictide or intermetallic compound of V, Cr, Fe, Co or Ni that is really a metal, or make a real gap far too wide: in one of our tests three times the measured one.", "The onsets share the error of HSE06's gap. In our tests on 44 magnetic insulators of 3d metals, HSE06 missed the measured gap, mostly an edge of absorption, by 0.7 eV on average, and was usually too wide.", "The remaining notes are on the crystal's structure and ground state.", "r²SCAN can choose the wrong magnetic order, or give one to a crystal that really has none."], "caution": "The crystal's structure or ground state is in some doubt; see the notes after the results.", "values": {"refractive_index_at_long_wavelengths": 2.42, "electronic_permittivity": 5.84, "refractive_index_at_589_nm": 2.6, "refractive_index_at_589_nm_by_polarisation": {"perpendicular to the ab plane": 2.43, "along b": 2.6, "along a": 2.75}, "birefringence_at_long_wavelengths": 0.222, "birefringence_at_589_nm": 0.315, "abbe_number": null, "onset_of_direct_absorption_at_1_per_μm_eV": 2.68, "onset_above_band_gap_eV": 0.09, "onset_of_direct_absorption_at_10_per_μm_eV": 3.19, "direct_absorption_at_589_nm_per_μm": 0, "efficiency_of_an_ideal_solar_cell_0.5_μm_thick_by_direct_absorption_percent": 8.9}, "structure": {"cell": {"a": 14.464, "b": 3.939, "c": 7.443, "beta": 112.09}, "sites": [["Na", "4i", 0.1253, 0, 0.5402], ["Mn", "4i", 0.329, 0, 0.0244], ["V", "2a", 0, 0, 0], ["Se", "4i", 0.2092, 0, 0.203], ["Se", "4i", 0.4999, 0, 0.7537]], "relaxed_in": "r²SCAN", "starting_structure": "a calculated one from the Alexandria database"}, "ground_state": {"method": "r²SCAN", "program": "dft", "energy_above_hull_meV_per_atom": 33, "magnetic_order": "antiferromagnetic"}, "notes_on_the_results": {"notes": ["Every transition is moved up by 1.08 eV, which makes the least direct gap 2.62 eV, as in HSE06. That is also its band gap, to within 0.02 eV.", "The transition across r²SCAN's least direct gap is forbidden or nearly so: its Kane energy 2|p|²/m is under 0.01 eV. The first transition at that point whose mean Kane energy is 1 eV or more lies 2.65 eV higher.", "Some polarisation reaches 1 per μm at 2.62 eV, and at 2.95 eV all of them do, a spread of 0.33 eV. The first polarisation lies along b and the last at 31° from c, 90° apart.", "Up to 10 eV, the mean ε₂, smoothed by 0.1 eV, has peaks of 7.1 at 5.4 eV and 6.3 at 8.0 eV.", "The mean index rises by 0.1977 from 656 to 486 nm, for an Abbe number of 8.1, which doesn't count, since the crystal absorbs at or near those wavelengths.", "Sunlight (AM1.5G) offers 5.1 mA/cm² above the band gap of 2.60 eV, of which a film 500 nm thick on a mirror, with no reflection at its front, absorbs 4.2. With only the radiative loss of a perfect absorber with that gap, a film's efficiency would be 8.9%.", "The remaining notes are on the crystal's structure and ground state.", "Without a U, the gap in r²SCAN of a compound with moments on an open d shell can be several times too narrow."]}, "run_times": {"this_property": ["HSE06 single point with band energies (18 atoms, 24 k-points, bands at 4 k-points, spin-polarised): 2.3 min on 16 vCPUs (Intel Xeon).", "r²SCAN single point with independent-particle optics (18 atoms, 120 k-points, 60-point k-mesh for the optics, 229 bands, k·p interpolation between the k-points, spin-polarised): 2.0 min on 16 vCPUs (Intel Xeon).", "r²SCAN single point with independent-particle optics (18 atoms, 120 k-points, 1 k-point for the optics, 60 empty bands, spin-polarised): 58 s on 16 vCPUs (Intel Xeon).", "Together these used 85 vCPU-minutes."]}}